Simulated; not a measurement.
{"formula": "Sr2IrNbO6", "space_group": "Fm-3m", "property": "spin–orbit splittings at the band edges", "method": {"name": "r²SCAN with spin–orbit coupling", "program": "dft", "known_error": "In our tests on 11 semiconductors with no atom heavier than tellurium, r²SCAN's split-off energies were typically 5% under the measured ones (in Carrier and Wei, arXiv:cond-mat/0403409), while its gaps are usually too narrow, and its spin splittings have had only one test against measurement (Sakano et al., arXiv:1205.3005)."}, "notes": ["The bands, and so the gap, were made self-consistent with spin–orbit coupling, with no atom moved.", "The crystal has an inversion, which with time reversal keeps every level twofold, so no band's spins are split.", "The remaining notes are on the crystal's structure and ground state.", "In our tests on compounds of Rh, Ir, Pd, Pt or Au with oxygen or a halogen, the gap in r²SCAN was typically 30 to 50% narrower than HSE06's, which may itself be too wide.", "With spin–orbit coupling a gap in r²SCAN is usually too narrow, so it needn't be nearer the real one than the gap without."], "structure": {"cell": {"a": 7.977}, "sites": [["Sr", "8c", 0.25, 0.25, 0.25], ["Ir", "4a", 0, 0, 0], ["Nb", "4b", 0.5, 0.5, 0.5], ["O", "24e", 0.2531, 0, 0]], "relaxed_in": "r²SCAN", "starting_structure": "a calculated one from the Open Quantum Materials Database"}, "values": {"r²SCAN_gap_without_the_coupling_eV": 1.88, "r²SCAN_gap_with_the_coupling_eV": 1.7, "valence_top_at": "X", "conduction_bottom_at": "Γ", "valence_spin_splitting_meV": 0, "valence_spin_splitting_coefficient_α_eV_Å": 0, "conduction_spin_splitting_meV": 0, "conduction_spin_splitting_coefficient_α_eV_Å": 0}, "ground_state": {"method": "r²SCAN", "program": "dft", "energy_above_hull_meV_per_atom": 13, "magnetic_order": "none"}, "notes_on_the_results": {"notes": ["Without the coupling, neither edge is a threefold level that lies clear of the other bands, so no split-off energy is given."]}, "run_times": {"this_property": ["r²SCAN+SOC single point with band energies (10 atoms, 4×4×4 k-mesh, with a search for the band edges over many further k-points): 6 s on 16 vCPUs (AMD EPYC)."]}}